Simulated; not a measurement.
{"formula": "Sr2Mn(BO3)2", "space_group": "C2/m", "property": "magnetocrystalline anisotropy and orbital moments", "method": {"name": "r²SCAN with spin–orbit coupling, in the projected form, by second variation", "program": "dft", "known_error": "On insulators with first-row d³ or high-spin d⁵ ions in our tests, it missed the measured anisotropy by up to 0.35 meV per magnetic atom. On eight of those in the DFT code, second variation missed by up to 0.13 meV, which was half of that crystal's measured value, and gave the wrong sign for one with a tiny anisotropy. r²SCAN has no unique form for spins that can tilt. On 60 random magnets with small cells, in the DFT code but with older PAW data and coarser k-meshes, the spin–orbit part in its multicollinear form, which we trust less, differed from the projected form's by a median of 21%, and had the other sign for 6. In the projected form, second variation came within 10% of self-consistent runs for 56 of the 58 of those that had both."}, "notes": ["These values belong to the calculated collinear order, which may well not be the real one, and another order would have others.", "Spin–orbit coupling is added to the collinear state by second variation. In r²SCAN the spin moments within atomic spheres are Mn ±4.22 μB. This calculation leaves out the U, so its moments and gap differ from the ground state's. Without spin–orbit coupling, and on a rough k-mesh, the gap is about 3.2 eV.", "The anisotropy is for 0 K, and includes the dipolar energy. We haven't tested the orbital moments against measurements.", "The remaining notes are on the crystal's structure and ground state.", "In our tests on oxides of divalent Mn or Ni, the gap in r²SCAN with a U was mostly too narrow, by up to 1.8 eV.", "r²SCAN+U can choose the wrong magnetic order, or give one to a crystal that really has none."], "caution": "Some of these results are doubtful; see the notes after them.", "structure": {"cell": {"a": 9.175, "b": 5.186, "c": 6.234, "beta": 118.79}, "sites": [["Sr", "4i", 0.2074, 0, 0.6875], ["Mn", "2a", 0, 0, 0], ["B", "4i", 0.4449, 0, 0.2434], ["O", "4i", 0.2765, 0, 0.1573], ["O", "8j", 0.0322, 0.2708, 0.283]], "relaxed_in": "r²SCAN+U (U = 1.7 eV on Mn)", "starting_structure": "a calculated one from the Open Quantum Materials Database"}, "values": {"anisotropy_constant_MJ_per_m3": 0.012, "anisotropy_energy_meV_per_magnetic_atom": 0.0099, "easy_axis": "[0.39 0.18 1]", "hard_axis": "[0.24 1 −0.22]", "direction_is_clear_of_the_known_error": false, "orbital_moments_μB": {"spins along [0.39 0.18 1]": {"Mn": 0.002}, "spins along [1 −0.97 −0.01]": {"Mn": 0.002}}}, "ground_state": {"method": "r²SCAN+U", "program": "dft", "energy_above_hull_meV_per_atom": 0, "magnetic_order": "antiferromagnetic"}, "notes_on_the_results": {"notes": ["In the calculated order, spins are opposed in all of the Mn–Mn pairs at 5.19 Å and in half at 5.27 Å. The real crystal's pattern can be another.", "The easiest direction comes out as [0.39 0.18 1]. Spins along [1 −0.97 −0.01] cost 0.0099 meV per magnetic atom more, and along [0.24 1 −0.22], the hardest, 0.0510. The barrier between the first two is K = 0.0122 MJ/m³. K is less than semilocal functionals usually miss by in an insulator, so which direction is easier isn't settled. The order has less symmetry than the crystal, and this is for the domain whose spins are reversed by the shortest step along [110] and kept by that along [1 −1 0].", "In meV per magnetic atom, the energy along [1 −0.97 −0.01] less that along [0.39 0.18 1] is made of +0.0171 from spin–orbit coupling in second variation and −0.0072 from the dipolar fields between the atoms (without a sample's shape). Half the change in each element's spin–orbit energy is Sr +0.0016, Mn +0.0148, B +0.0002, O +0.0009. That splits what two elements cause together equally between them, and would add up to the first part if second order were exact.", "Orbital moments are means over a site's atoms, projected on orthogonalised (Löwdin) atomic orbitals, in second variation, and positive where parallel to the atom's spin.", "The dipolar part is summed over the spin density of the run without spin–orbit coupling. It leaves out each atom's field on itself, taking an atom to be all the points that lie nearest to it. With touching spheres as the atoms, it would be −0.0138 meV per magnetic atom, in place of −0.0072.", "In its projected form, r²SCAN sees the spin density only along the direction that is being tested, so a tilt of the spins away from that direction has no exchange field.", "The finest k-mesh has 384 points, with a smearing of 0.05 eV. The directions are compared by their free energies at that smearing. The PAW data and the cutoff, of 594 eV, are the defaults of the DFT code."]}, "run_times": {"this_property": ["r²SCAN single point (22 atoms, 48 k-points, spin-polarised): 36 s on 4 vCPUs (Intel Xeon).", "NumPy and SciPy, dipolar sum over the spin density: 17 s on 4 vCPUs (Intel Xeon).", "r²SCAN single point with force-theorem magnetic anisotropy, continued from the converged state, 2 runs (22 atoms, 48 k-points, spin-polarised): 2.5 min and 12 min (384-point k-mesh for the non-self-consistent bands) on 4 vCPUs (Intel Xeon).", "Together these used 63 vCPU-minutes."]}}